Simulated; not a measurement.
{"formula": "Ta2W5Mo", "space_group": "Pbam", "property": "orbital make-up of the electronic states", "method": {"name": "r²SCAN, with Löwdin's projections of the states", "program": "our DFT code", "known_error": "In our tests on 61 crystals, our DFT code and VASP agreed within 0.05 eV on a centre and 1 point on a share nine times in ten, but another choice of orbitals often changes a share by 10 to 60% of itself, and typically moves a centre by 0.1 eV, or by 0.3 for an early metal's d and 0.7 for a metal's p."}, "notes": ["Our DFT code projects the states on free atoms' orbitals, made orthogonal by Löwdin's method, and our own script averages over energy, so counts and shares are approximate.", "A shell's centre is the mean energy of the middle 80% of its filled states, over all its element's atoms, and its marks are the means around their 10% and 90% points. Its count includes its share of the bonds, so a formally empty shell has one too.", "Energies are from the Fermi level, and states are counted down to −17 eV. A shell may have gaps between its marks, so its centre is a mean and needn't be a level. Weight in a distant band can pull a mark far out, and the centre too.", "Densities of states are of both spins, and are converged to about 5%, except beside narrow peaks and in dips. Those at the Fermi level are averaged over about 0.1 eV, so beside a steep edge they take in its tail.", "The rest of the states lies in shells that aren't named, such as most elements' outer s, or in no orbital, as between the atoms. Most metals' empty p shells aren't projected on, so their neighbours' counts and shares take in part of that weight.", "These states are calculated without spin–orbit coupling, which would split Ta 5d and W 5d."], "values": {"filled_shells": {"Ta 5d": {"electrons_per_atom": 4.0, "centre_eV": -2.49, "lower_mark_eV": -4.8, "upper_mark_eV": -0.8}, "W 5d": {"electrons_per_atom": 4.9, "centre_eV": -2.62, "lower_mark_eV": -4.8, "upper_mark_eV": -0.9}, "Mo 4d": {"electrons_per_atom": 5.3, "centre_eV": -2.46, "lower_mark_eV": -4.6, "upper_mark_eV": -0.9}}, "states_at_the_fermi_level_per_eV_per_atom": 0.36, "mean_states_per_eV_per_atom_in_ranges_from_the_fermi_level": {"−1.5 to 0 eV": 0.95, "−0.3 to 0 eV": 0.4, "0 to 0.3 eV": 0.35, "0 to 1.5 eV": 0.45}, "shares_at_the_fermi_level_percent": {"W 5d": 50, "Ta 5d": 16, "Mo 4d": 12, "the rest": 22}, "states_at_the_fermi_level_per_eV_per_atom_of_its_element": {"Ta 5d": 0.23, "W 5d": 0.29, "Mo 4d": 0.34}}, "structure": {"cell": {"a": 6.391, "b": 12.768, "c": 3.193}, "sites": [["Ta", "4g", 0.2474, 0.3757, 0], ["W", "2b", 0, 0, 0.5], ["W", "4g", 0.2488, 0.1252, 0], ["W", "4h", 0.002, 0.7505, 0.5], ["Mo", "2d", 0, 0.5, 0.5]], "relaxed_in": "r²SCAN", "starting_structure": "a calculated one from the Alexandria database"}, "ground_state": {"method": "r²SCAN", "program": "our DFT code", "energy_above_hull_meV_per_atom": 13, "magnetic_order": "none"}, "notes_on_the_results": {"notes": ["Within 1.5 eV of the Fermi level the density of states, per eV and atom and averaged over about 0.1 eV, is highest (1.54) at −1.45 eV. Within 1.5 eV of the Fermi level it is lowest (0.34) at +0.10 eV."]}, "run_times": {"this_property": ["Our DFT code, r²SCAN single point with density of states (16 atoms, 198 k-points, 1,386-point k-mesh for the density of states): 80 s on 16 vCPUs (Intel Xeon)."]}}